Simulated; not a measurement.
{"formula": "C6H8BrNO", "space_group": "P2_1/c", "property": "effective masses", "method": {"name": "r²SCAN+rVV10 without spin–orbit coupling or phonons, as the bare bands' conductivity masses, averaged over each edge's carriers at 300 K", "program": "The DFT code and BoltzTraP2 26.3.1"}, "notes": ["A carrier's mass is the harmonic mean over directions.", "The distance to the next band is the least at one k-point, among the states within 0.1 eV of the edge.", "Coordinates of k are in the reciprocal axes of the conventional cell.", "The remaining notes are on the crystal's structure and ground state.", "In a crystal of molecules, the gap in r²SCAN+rVV10 was typically 35 to 45% narrower than by G₀W₀ in our tests."], "caution": "Some of these results are doubtful; see the notes after them.", "values": {"electron_mass_mₑ": 2.5, "electron_masses_by_direction_mₑ": {"along b": 1.5, "along a": 2.1, "normal to the ab plane": 18}, "electron_density_of_states_mass_mₑ": 4.5, "effective_density_of_conduction_states_at_300_K_per_cm3": 2.4e+20, "conduction_bottom_at": "near k = (0.5, 0.33, 0)", "distance_to_the_next_conduction_band_eV": 0.0, "hole_mass_mₑ": 3.6, "hole_masses_by_direction_mₑ": {"along a": 1.9, "along b": 3.4, "normal to the ab plane": 48}, "hole_density_of_states_mass_mₑ": 5.3, "effective_density_of_valence_states_at_300_K_per_cm3": 3.1e+20, "valence_top_at": "Γ", "distance_to_the_next_valence_band_eV": 0.0}, "structure": {"cell": {"a": 7.408, "b": 6.158, "c": 16.823, "beta": 111.46}, "sites": [["C", "4e", 0.1725, 0.1152, 0.2106], ["C", "4e", 0.1715, 0.1114, 0.2931], ["C", "4e", 0.2451, 0.2019, 0.6847], ["C", "4e", 0.2413, 0.2135, 0.8477], ["C", "4e", 0.3159, 0.0243, 0.7374], ["C", "4e", 0.3122, 0.0311, 0.8196], ["H", "4e", 0.119, 0.5204, 0.6674], ["H", "4e", 0.1171, 0.5304, 0.8152], ["H", "4e", 0.1237, 0.2291, 0.0564], ["H", "4e", 0.2406, 0.2162, 0.912], ["H", "4e", 0.2495, 0.0389, 0.5769], ["H", "4e", 0.3701, 0.2225, 0.0975], ["H", "4e", 0.3693, 0.6186, 0.2153], ["H", "4e", 0.3339, 0.6472, 0.4183], ["O", "4e", 0.3794, 0.646, 0.3699], ["N", "4e", 0.2477, 0.1974, 0.5985], ["Br", "4e", 0.2169, 0.7108, 0.5182]], "relaxed_in": "r²SCAN+rVV10", "starting_structure": "a measured one from the Crystallography Open Database"}, "ground_state": {"method": "r²SCAN+rVV10", "program": "dft", "energy_above_hull_meV_per_atom": 165, "magnetic_order": "none"}, "notes_on_the_results": {"on_the_method": {"known_error": "We have no test on crystals of molecules or on bands as narrow as its holes', whose masses depend strongly on the functional, and whose real carriers often hop as small polarons."}}, "run_times": {"this_property": ["r²SCAN+rVV10 single point with band energies, 7 runs (68 atoms, 18 k-points): from 9 s (bands at 2 k-points) to 93 s (bands at 320 k-points) on 16 vCPUs, summing to 5.0 min.", "BoltzTraP2, band interpolation and Boltzmann transport (68 atoms, 10 bands, 578 irreducible k-points): 23 s on 4 vCPUs (AMD EPYC).", "Together these used 82 vCPU-minutes."]}}